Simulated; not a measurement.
{"formula": "HgCd7Te8", "space_group": "F-43m", "property": "point defect", "of": {"defect": "Te on Cd's site", "site": ["Cd", "24g", 0.0003, 0.25, 0.25]}, "method": {"name": "HSE06 supercell at one k-point, with the atoms relaxed from where r²SCAN+rVV10 left them after a search in PBEsol, and corrected for its size, with r²SCAN+rVV10's changes of energy in a larger supercell of 128 atoms", "program": "VASP 6.6.1, with our DFT code for the band gap and the permittivities, and pydefect 0.10.1 for the correction", "known_error": "This sort of defect wasn't checked systematically, but donors' levels deeper than 0.1 eV were 0.3 eV from measured ones on average, and anion vacancies' 0.5 eV; those tests had no larger supercell and no relaxation in the hybrid."}, "notes": ["Only the nearest neighbours are listed, so longer bonds may be left out. An element's sites are numbered in the order in which the structure lists them.", "The remaining notes are on the crystal's structure and ground state.", "Without spin–orbit coupling, a narrow gap in r²SCAN+rVV10 of a compound of Sb, Te, Hg or Tl can be too wide as well as too narrow.", "With spin–orbit coupling a gap in r²SCAN+rVV10 is usually too narrow, so it needn't be nearer the real one than the gap without."], "caution": "Some of these results are doubtful; see the notes after them.", "structure": {"cell": {"a": 13.037}, "sites": [["Hg", "4a", 0, 0, 0], ["Cd", "4b", 0.5, 0.5, 0.5], ["Cd", "24g", 0.0003, 0.25, 0.25], ["Te", "16e", 0.375, 0.375, 0.375], ["Te", "16e", 0.8747, 0.8747, 0.8747]], "relaxed_in": "r²SCAN+rVV10", "starting_structure": "an ordered model of a disordered alloy, made by putting other elements into a structure from the Materials Project or the Crystallography Open Database and relaxing it with the learned potential PET-OMat"}, "values": {"host_band_gap_eV": 1.28, "stable_charges": [2, 1, 0], "further_charges_may_be_stable": true, "transition_levels": [{"charges": "+2/+1", "above_valence_band_eV": 0.29, "below_conduction_band_eV": 0.99}, {"charges": "+1/0", "above_valence_band_eV": 0.41, "below_conduction_band_eV": 0.87}], "capture_of_a_carrier": {"charge_before": 1, "captures": "electron", "zero_phonon_line_eV": 0.87, "relaxation_energy_eV": 0.39, "mean_phonon_energy_meV": 15, "huang_rhys_factor": 26.6, "classical_barrier_to_nonradiative_capture_eV": 0.14, "emission_peak_if_radiative_eV": 0.48, "emission_width_at_300_K_eV": 0.34}}, "ground_state": {"method": "r²SCAN+rVV10", "program": "our DFT code", "energy_above_hull_meV_per_atom": 2, "magnetic_order": "none"}, "notes_on_the_results": {"notes": ["Charges from +4 to 0 were calculated, in a supercell of 64 atoms whose images lie 13.0 Å apart. There, at one mean-value k-point, away from Γ, VASP relaxed 40 defect structures with PBEsol, and then, with r²SCAN+rVV10, the best at each charge that the defect held. A relaxation stops, often at its first step in the second functional, once it is predicted to gain under 4 meV more in the first or 8 meV in the second, and that gain is counted. One that runs out of steps may have up to 50 meV left. The size correction (after Kumagai and Oba) uses a static permittivity of 11.7. Each of two sites of Cd had its own search through the charges. The numbers here are for the site Cd2, on which the defect costs least in r²SCAN+rVV10, to within 0.05 eV, at a charge of 0.", "VASP then relaxed the perfect cell and three of the defect's structures in HSE06, on the same lattice but without dispersion forces. The perfect cell's atoms moved by up to 0.01 Å, which gained 0.01 eV, and the defect's structures were given the same moves beforehand. The valence-band top is the perfect cell's highest level, moved by r²SCAN's step from its k-point to the true top, and the gap of 1.3 eV is HSE06's by our DFT code. These values leave out spin–orbit coupling, which narrows the ground state's gap by 0.25 eV.", "With r²SCAN+rVV10, VASP also relaxed the states that are stable or nearly so in a larger supercell, of 128 atoms whose images lie 18.4 Å apart, and corrected them likewise. That changed their energies by +0.03 eV at +2, +0.13 eV at +1 and +0.07 eV at 0. HSE06 wasn't run in that cell, and its energies at those charges are given the same changes. A still larger cell might move a level by up to as much again, either way.", "As the Fermi level rises through the gap, the defect's charge goes from +2 to +1, then 0. (+2/+1) lies 0.29 eV above the valence-band top and 0.99 eV below the conduction-band bottom. (+1/0) lies 0.41 eV above the valence-band top and 0.87 eV below the conduction-band bottom. No negative state was found to be stable in the gap.", "Counting from the valence-band top, the study from r²SCAN+rVV10's energies, in the same gap, has (+2/+1) at 0.19 eV; (+1/0) at 0.43 eV.", "At a charge of +2, it has 4 Te at 2.87 to 2.97 Å, where Cd had 4 Te at 2.82 Å. At a charge of +1, with one unpaired electron and 85% of the atoms' spin on two Te, it has 4 Te at 2.90 to 3.34 Å, where Cd had 4 Te at 2.82 Å, and lies 0.7 Å off the site. At a charge of 0, it has 3 Te at 2.91 Å, where Cd had 4 Te at 2.82 Å (of which 1 Te is now 3.67 Å away), and lies 1.0 Å off the site.", "The defect's own relaxation in HSE06 gained 0.03 eV at +2, 0.02 eV at +1 and 0.02 eV at 0.", "At a charge of +1 the defect can capture an electron from the conduction-band bottom, which frees 0.87 eV. The atoms then move, by 6.0 amu^½ Å in mass-weighted distance, and give 0.39 eV to phonons, so the emission peaks at 0.48 eV. Of that relaxation, 0.05 eV is the correction for the cell's size, mostly for the ions' polarisation beyond it. The motion and its forces are only those within the cell. By the forces that set off that motion, the phonons' mean energy is 15 meV, and so the Huang–Rhys factor is 27. That makes the band 0.18 eV wide at half its height in the cold, and 0.34 eV at 300 K. The two states' parabolas cross 0.14 eV up, which is the classical barrier to capture without light. Any error in HSE06's gap passes into these energies. Stiff modes rule the phonons' mean energy, so the Huang–Rhys factor is a lower bound. In our one test, HSE06 put the emission of C in GaN 0.6 eV too low.", "No run was made at a negative charge, since the search stops where PBEsol shows no level of the defect's own for more electrons, so such a state isn't ruled out. That near the valence-band top, and at so high a charge, (+2/+1) may not lie in the gap at all, given the error of the correction for the cell's size.", "The levels on the other site are only for information, and are from r²SCAN+rVV10's energies in the first supercell, counted from HSE06's valence-band top. On Cd1 it costs 0.06 eV more in mid-gap, and has (+2/+1) at 0.09 eV; (+1/0) at 0.46 eV.", "The charge +1 is stable by only 0.06 eV, which is within this method's error, so it may not be stable at all.", "The remaining notes are on the crystal's structure and ground state.", "The ground state's band edges weren't searched for again with spin–orbit coupling, so its gap with that may be too wide."]}, "run_times": {"this_property": ["Our DFT code, r²SCAN single point, 2 runs (16 atoms): 5 s (16 k-points) and 16 s (4×4×4 k-mesh) on 4 vCPUs (AMD EPYC).", "Our DFT code, r²SCAN single point with band energies (16 atoms, 4×4×4 k-mesh, bands at 20 k-points): 15 s on 16 vCPUs (AMD EPYC).", "Our DFT code, r²SCAN single point with band energies, 2 runs (16 atoms, 4×4×4 k-mesh): 23 s (bands at 2 k-points) and 26 s (bands at 4 k-points) on 4 vCPUs (AMD EPYC).", "Our DFT code, HSE06 single point with band energies (16 atoms, 3×3×3 k-mesh, bands at 1 k-point): 93 s on 16 vCPUs (AMD EPYC).", "Our DFT code, r²SCAN DFPT Γ-point phonons, permittivity and Born charges with their ground state (16 atoms, 4×4×4 k-mesh, further k-points of its own for the field's response): 3.0 min on 16 vCPUs (AMD EPYC).", "pydefect, finite-size charge corrections, 38 runs: 2 to 4 s each on 4 vCPUs, summing to 86 s.", "Its runs, timed or not, include those on the perfect crystal, and the semilocal search for the defect's structures."]}}